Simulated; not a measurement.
{"case": "F as an interstitial at the interface of Er₃Si₅(0001) on Si(111)", "method": "The results below are calculated by density functional theory, and not measured. Each follows the name of its functional. The learned potential PET-MAD relaxed 193 starting structures. From its lowest, the roomiest holes and displacements of the best, r²SCAN in our DFT code (PAW, 500 eV, Gaussian smearing of 0.1 eV) relaxed 26 to 0.02 eV/Å on a shifted 3×2 k-mesh, and gave the listed sites' values on 6×4. The slab has a dipole correction. Its two ends are held, at the distance that PET-MAD's relaxation or else the clean cell gave, unless r²SCAN's stress across it was over 0.3 GPa and so reset that. HSE06, also in our DFT code, ran on the whole cell at r²SCAN's structures. Its value is its difference from r²SCAN on 2×1, added to r²SCAN's. Band edges are the bulk crystal's in the same functional, placed in the cell by the potential at its atoms. For the lower density, only each region's lowest site, and any undistorted rival of a distorted one, were relaxed again by r²SCAN in a wider cell, with spin where they had it and values on 3×3. The meshes leave a change of under about 0.03 eV between the densities unresolved. Er is trivalent, with its 4f shell in the core, and PET-MAD was given Y in its place. A site has spin only where a moment is given. Nothing has spin–orbit coupling.", "check_against_measurements": "This method failed its check against measurements: r²SCAN missed 14 segregation and partition energies at silicides and germanides by 0.46 eV (root mean square), against 0.28 eV for guessing zero, though nearly all of those rest on one study each and about half weren't at equilibrium. Its shifts at the lowest site missed 22 measured changes in the effective barrier, mostly at unknown densities of dopant, by 0.26 eV, against 0.29 eV for guessing no change, and had the right sign for only 11 of the 15 that were 0.1 eV or more. No measurement tested the segregation energy from the semiconductor's interior, which site is lowest, the barriers themselves, or any value in HSE06 or at the lower density.", "numerical_checks": "In 24 cases at contacts, r²SCAN single points in VASP came within 0.08 eV of our DFT code's for one segregation energy each and any shift, and a finer k-mesh moved those by up to 0.04 eV. A longer search found no lower site for that energy but for a form of Se in Si that only a dense sheet can take. A slab thinner by a fifth moved four dopants' energies at one contact by up to 0.07 eV from the semiconductor's interior and 0.13 eV from the metal's.", "limits": "This is one ordered interface at 0 K, with one dopant atom in each cell. It has no steps, dislocations, vacancies, clusters or second phases, which can dominate a real sample, and nothing tests whether so much of the dopant would dissolve.", "interface": "Calculated figures here are r²SCAN's, unless another method is named. Er₃Si₅ (AlB₂ type with ordered vacancies, space group P-62m, with a = 6.52 and c = 4.12 Å before straining) is laid with its (0001) face on Si(111), and its [−1 0 1 0] direction along the semiconductor's [1 0 −1]. The semiconductor has r²SCAN's own lattice, and the contact is strained to fit it, by +2.2% both along that direction and across it. This orientation was picked because it fits a small cell, and needn't be the one in which a real film grows. The Si ends in a plane of 6 Si. The next plane has 6 Er, and the one over it 10 Si. The bonds from the semiconductor to the contact, up to 1.2 times the sum of the covalent radii, are 24 Si–Er of 2.98 to 3.06 Å. The slab has 29 Å of the semiconductor under 14 Å of the contact. The contact's far face is held on the strained crystal's sites, and is bare. Hydrogen closes every bond of the semiconductor's far face. The learned potential PET-MAD searched over where each crystal ends and how the two lie, with single atoms of Er and Si added or removed, and r²SCAN relaxed 4 of its lowest structures. The lowest of those was taken. Short anneals with that potential then found no lower arrangement of the same atoms. Er has its 4f shell in the core, and in that search the learned potential treated it as yttrium. The search may have missed a lower structure, and kept only abrupt ones, so any mixing or further reaction of the two crystals is left out. The structure wasn't compared with a measured one.", "definitions": "The segregation energy is that of the cell with F on the lowest site found at the interface, less that with it on the lowest found in one side's interior, both as an interstitial. It is negative where the dopant prefers the interface, which reaches from about 3.1 Å under the boundary to 4.0 Å over it. The boundary is the height at which Si, below, meets Er₃Si₅. The energies in sites count from that lowest site at the interface. Every cell is neutral and has one dopant, so in an interior too the dopants form a sheet. Its carriers can pass to the other side, 1 to 2 nm away, so that reference isn't a bulk crystal's at a set Fermi level. The shift is the doped cell's barrier for electrons less the clean cell's, from the electrostatic potential at the deep atoms of each side, so that it includes any band bending in the first 1 to 2 nm. The barrier for holes changes by as much the other way. A barrier lies between the Fermi level and a band edge of bulk Si, and is negative where the Fermi level is in that band. F was also tried in place of Er or Si, with DFT only where the potential put that near the lowest. Sites that replace different atoms are compared at the chemical potentials that the crystals Si and Er₃Si₅ set.", "warnings": ["HSE06 had a coarse k-mesh here, on which other contacts' shifts were up to about 0.1 eV off."], "dopant_density_in_1e14_per_cm2": 1.3, "segregation_energy_eV": {"from the interior of Si": {"r2SCAN": -3.59, "HSE06": -3.49}, "from the interior of Er₃Si₅": {"r2SCAN": -1.04, "HSE06": -1.12}}, "electron_barrier_shift_eV": {"r2SCAN": -0.02, "HSE06": -0.01}, "lowest_site_at_the_interface": {"relaxed_in": "r2SCAN", "place": "the interface", "sort": "as an interstitial", "height_over_the_boundary_A": 0.7, "neighbours": "3 Er at 2.22 to 2.23 Å"}, "partition_energy_eV": {"inside Er₃Si₅ less inside Si": {"r2SCAN": -2.55, "HSE06": -2.37}}, "barriers_eV": {"r2SCAN": {"clean": {"for electrons": 0.1, "for holes": 0.68}, "doped": {"for electrons": 0.08, "for holes": 0.7}}, "HSE06": {"clean": {"for electrons": 0.18, "for holes": 0.97}, "doped": {"for electrons": 0.17, "for holes": 0.98}}}, "at_a_lower_density_in_r2SCAN": {"dopant_density_in_1e14_per_cm2": 0.65, "segregation_energy_eV": {"from the interior of Si": -3.61, "from the interior of Er₃Si₅": -1.03}, "electron_barrier_shift_eV": 0.0, "neighbours_at_the_interface": "3 Er at 2.23 Å"}, "sites": [{"relaxed_in": "r2SCAN", "place": "the interior of Si", "sort": "as an interstitial", "height_over_the_boundary_A": -15.7, "neighbours": "2 Si at 1.76 Å", "counts_as_the_interface": false, "energy_eV": {"r2SCAN": 3.59, "HSE06": 3.49}, "raises_the_upper_ends_levels_against_the_lowers_by_eV": {"r2SCAN": 0.16}}, {"relaxed_in": "r2SCAN", "place": "the interior of Si", "sort": "as an interstitial", "height_over_the_boundary_A": -14.0, "neighbours": "2 Si at 1.76 Å", "counts_as_the_interface": false, "energy_eV": {"r2SCAN": 3.61}, "raises_the_upper_ends_levels_against_the_lowers_by_eV": {"r2SCAN": 0.15}}, {"relaxed_in": "r2SCAN", "place": "the interface", "sort": "as an interstitial", "height_over_the_boundary_A": -2.5, "neighbours": "1 Si at 1.81 Å", "counts_as_the_interface": true, "energy_eV": {"r2SCAN": 2.94}, "electron_barrier_shift_eV": {"r2SCAN": 0.26}}, {"relaxed_in": "r2SCAN", "place": "the interface", "sort": "as an interstitial", "height_over_the_boundary_A": -2.5, "neighbours": "1 Si at 1.81 Å", "counts_as_the_interface": true, "energy_eV": {"r2SCAN": 2.93}, "electron_barrier_shift_eV": {"r2SCAN": 0.25}}, {"relaxed_in": "r2SCAN", "place": "the interface", "sort": "as an interstitial", "height_over_the_boundary_A": 0.5, "neighbours": "3 Er at 2.24 Å", "counts_as_the_interface": true, "energy_eV": {"r2SCAN": 0.96}, "electron_barrier_shift_eV": {"r2SCAN": 0.04}}, {"relaxed_in": "r2SCAN", "place": "the interface", "sort": "as an interstitial", "height_over_the_boundary_A": 0.7, "neighbours": "3 Er at 2.22 to 2.23 Å", "counts_as_the_interface": true, "energy_eV": {"r2SCAN": 0.0, "HSE06": 0.0}, "electron_barrier_shift_eV": {"r2SCAN": -0.02, "HSE06": -0.01}}, {"relaxed_in": "r2SCAN", "place": "the interior of Er₃Si₅", "sort": "as an interstitial", "height_over_the_boundary_A": 9.1, "neighbours": "3 Er at 2.23 to 2.24 Å", "counts_as_the_interface": false, "energy_eV": {"r2SCAN": 1.04, "HSE06": 1.12}}], "change_in_an_electrons_potential_energy": {"about": "In r²SCAN, with the dopant on that lowest site: the median over the other atoms in slices of 4 Å, against the deep atoms of Si.", "height_over_the_boundary_A": [-30, -27, -23, -18, -14, -10, -6, -1, 2, 6, 10, 14], "eV": [0.0, 0.0, 0.0, 0.0, 0.0, 0.0, 0.0, 0.02, -0.01, 0.02, 0.02, 0.01]}, "structures": {"about": "Cartesian positions in Å, both relaxed in r²SCAN. The doped one has the lowest site at the interface, and began from PET-MAD's relaxed structure. Atoms count from 1.", "cell": [[0.0, 6.6678, 0.0], [-11.5489, 0.0, 0.0], [0.0, 0.0, 59.832]], "boundary_z": 38.17, "held_atoms": [1, 2, 8, 9, 15, 16, 22, 23, 29, 30, 36, 37, 43, 44, 45, 46, 47, 48, 162, 163, 164, 165, 166, 167, 168, 169, 183, 184, 185, 186, 187, 188, 189, 190], "clean": ["Si -1.924 3.334 7.995", "Si 0.001 4.446 8.755", "Si 0.000 4.446 11.109", "Si -9.624 5.557 11.896", "Si -9.624 5.557 14.252", "Si -7.699 0.000 15.038", "Si -7.699 0.000 17.395", "Si -3.849 0.000 7.995", "Si -1.924 1.112 8.755", "Si -1.924 1.112 11.109", "Si 0.000 2.223 11.896", "Si 0.000 2.223 14.252", "Si -9.624 3.334 15.038", "Si -9.624 3.333 17.395", "Si -9.623 3.334 7.995", "Si -7.699 4.446 8.755", "Si -7.699 4.446 11.109", "Si -5.774 5.557 11.896", "Si -5.774 5.557 14.252", "Si -3.849 0.000 15.038", "Si -3.849 0.000 17.395", "Si 0.001 0.000 7.995", "Si -9.623 1.112 8.755", "Si -9.624 1.112 11.109", "Si -7.699 2.223 11.896", "Si -7.699 2.223 14.252", "Si -5.774 3.334 15.038", "Si -5.774 3.333 17.395", "Si -5.774 3.334 7.995", "Si -3.849 4.446 8.755", "Si -3.849 4.446 11.109", "Si -1.924 5.557 11.896", "Si -1.924 5.557 14.252", "Si 0.000 0.000 15.038", "Si 0.000 0.000 17.395", "Si -7.699 0.000 7.995", "Si -5.774 1.112 8.755", "Si -5.774 1.112 11.109", "Si -3.849 2.223 11.896", "Si -3.849 2.223 14.252", "Si -1.925 3.334 15.038", "Si -1.925 3.333 17.395", "H -1.925 3.335 6.500", "H -3.849 0.000 6.500", "H -9.623 3.334 6.500", "H 0.000 0.001 6.500", "H -5.774 3.334 6.500", "H -7.699 0.000 6.500", "Si -5.774 1.110 18.181", "Si -5.774 1.111 20.538", "Si -3.850 2.221 21.324", "Si -3.850 2.221 23.681", "Si -1.925 3.332 24.467", "Si -1.925 3.333 26.825", "Si 0.000 4.443 27.610", "Si 0.000 4.443 29.968", "Si -9.625 5.554 30.754", "Si -7.699 4.444 18.181", "Si -7.699 4.444 20.538", "Si -5.774 5.555 21.324", "Si -5.775 5.555 23.681", "Si -3.850 -0.002 24.467", "Si -3.850 -0.002 26.825", "Si -1.925 1.110 27.611", "Si -1.925 1.110 29.968", "Si 0.000 2.220 30.754", "Si -1.925 1.111 18.181", "Si -1.925 1.111 20.538", "Si 0.000 2.221 21.324", "Si 0.000 2.221 23.682", "Si -9.624 3.332 24.467", "Si -9.624 3.332 26.825", "Si -7.700 4.444 27.610", "Si -7.700 4.444 29.968", "Si -5.775 5.554 30.754", "Si -3.850 4.444 18.181", "Si -3.850 4.444 20.538", "Si -1.925 5.555 21.324", "Si -1.925 5.555 23.681", "Si 0.000 -0.002 24.467", "Si 0.000 -0.002 26.825", "Si -9.624 1.109 27.611", "Si -9.624 1.109 29.968", "Si -7.700 2.221 30.752", "Si -9.624 1.110 18.181", "Si -9.624 1.111 20.538", "Si -7.699 2.221 21.324", "Si -7.699 2.221 23.681", "Si -5.775 3.332 24.467", "Si -5.775 3.332 26.825", "Si -3.850 4.443 27.610", "Si -3.850 4.443 29.968", "Si -1.925 5.554 30.752", "Si 0.000 4.444 18.181", "Si 0.000 4.444 20.538", "Si -9.624 5.555 21.324", "Si -9.624 5.555 23.682", "Si -7.699 -0.001 24.467", "Si -7.699 -0.001 26.825", "Si -5.775 1.109 27.611", "Si -5.775 1.109 29.968", "Si -3.850 2.220 30.754", "Si -9.625 5.554 33.113", "Si -7.700 -0.002 33.888", "Si -7.700 0.003 36.228", "Si -5.781 1.114 37.136", "Si 0.000 2.220 33.113", "Si -9.624 3.330 33.888", "Si -9.623 3.334 36.231", "Si -7.700 4.441 37.131", "Si -5.775 5.554 33.113", "Si -3.849 6.664 33.888", "Si -3.849 6.668 36.231", "Si -1.926 1.107 37.131", "Si -7.700 2.220 33.110", "Si -5.776 3.330 33.888", "Si -5.777 3.334 36.231", "Si -3.844 4.448 37.136", "Si -1.925 5.554 33.110", "Si -0.002 6.664 33.888", "Si -0.002 6.668 36.231", "Si -9.619 1.114 37.136", "Si -3.850 2.220 33.113", "Si -1.925 3.332 33.888", "Si -1.926 3.336 36.228", "Si -0.007 4.448 37.136", "Er -11.511 0.023 39.209", "Er -3.890 0.024 39.209", "Er -1.926 3.289 39.208", "Si -9.347 1.273 41.216", "Si -6.054 1.273 41.216", "Si -1.926 0.789 41.214", "Si -3.851 2.220 41.129", "Si -0.001 2.220 41.129", "Er -11.434 0.065 43.206", "Er -3.966 0.065 43.206", "Er -1.926 3.200 43.209", "Er -5.736 3.358 39.209", "Er -9.664 3.357 39.209", "Er -7.700 6.623 39.208", "Si -3.572 4.607 41.216", "Si -0.280 4.607 41.216", "Si -7.700 4.123 41.214", "Si -9.625 5.554 41.129", "Si -5.775 5.554 41.129", "Er -5.660 3.399 43.206", "Er -9.741 3.399 43.206", "Er -7.700 6.534 43.209", "Si -9.352 1.268 45.236", "Si -6.048 1.268 45.236", "Si -1.926 0.802 45.242", "Si -3.853 2.220 45.224", "Si 0.001 2.220 45.224", "Er -11.441 0.059 47.251", "Er -3.960 0.059 47.251", "Er -1.926 3.209 47.247", "Si -9.345 1.273 49.281", "Si -6.056 1.273 49.281", "Si -1.926 0.784 49.284", "Si -3.853 2.217 49.299", "Si 0.000 2.217 49.299", "Er -11.448 0.056 51.309", "Er -3.954 0.056 51.309", "Er -1.926 3.212 51.309", "Si -9.344 1.270 53.332", "Si -6.057 1.270 53.332", "Si -1.926 0.783 53.332", "Si -3.851 2.219 53.332", "Si -0.002 2.219 53.332", "Si -3.578 4.602 45.236", "Si -0.274 4.602 45.236", "Si -7.701 4.136 45.242", "Si -9.627 5.554 45.224", "Si -5.773 5.553 45.224", "Er -5.667 3.393 47.251", "Er -9.734 3.393 47.251", "Er -7.701 6.543 47.247", "Si -3.571 4.607 49.281", "Si -0.282 4.607 49.281", "Si -7.701 4.118 49.284", "Si -9.627 5.551 49.299", "Si -5.774 5.551 49.299", "Er -5.673 3.390 51.309", "Er -9.728 3.390 51.309", "Er -7.701 6.546 51.309", "Si -3.570 4.604 53.332", "Si -0.283 4.604 53.332", "Si -7.701 4.117 53.332", "Si -9.626 5.553 53.332", "Si -5.776 5.553 53.332"], "doped": ["Si -1.924 3.334 7.924", "Si 0.001 4.446 8.684", "Si 0.000 4.446 11.039", "Si -9.624 5.557 11.827", "Si -9.624 5.557 14.184", "Si -7.699 0.000 14.970", "Si -7.700 0.000 17.328", "Si -3.849 0.000 7.924", "Si -1.924 1.112 8.684", "Si -1.925 1.112 11.039", "Si 0.000 2.223 11.826", "Si 0.000 2.223 14.184", "Si -9.624 3.334 14.970", "Si -9.624 3.334 17.328", "Si -9.623 3.334 7.924", "Si -7.699 4.446 8.684", "Si -7.699 4.446 11.039", "Si -5.774 5.557 11.827", "Si -5.774 5.557 14.184", "Si -3.850 0.000 14.970", "Si -3.850 0.000 17.328", "Si 0.001 0.000 7.924", "Si -9.623 1.112 8.684", "Si -9.624 1.112 11.039", "Si -7.699 2.223 11.826", "Si -7.699 2.223 14.184", "Si -5.775 3.334 14.970", "Si -5.775 3.334 17.328", "Si -5.774 3.334 7.924", "Si -3.849 4.446 8.684", "Si -3.849 4.446 11.039", "Si -1.925 5.557 11.826", "Si -1.925 5.557 14.184", "Si 0.000 0.000 14.970", "Si 0.000 0.000 17.328", "Si -7.699 0.000 7.924", "Si -5.774 1.112 8.684", "Si -5.774 1.112 11.039", "Si -3.849 2.223 11.826", "Si -3.850 2.223 14.184", "Si -1.925 3.334 14.970", "Si -1.925 3.334 17.328", "H -1.924 3.335 6.429", "H -3.849 0.000 6.429", "H -9.623 3.334 6.429", "H 0.000 0.001 6.429", "H -5.774 3.334 6.429", "H -7.699 0.000 6.429", "Si -5.775 1.111 18.115", "Si -5.775 1.111 20.473", "Si -3.850 2.222 21.260", "Si -3.851 2.222 23.618", "Si -1.926 3.334 24.404", "Si -1.926 3.335 26.763", "Si 0.000 4.444 27.550", "Si 0.000 4.444 29.910", "Si -9.626 5.556 30.701", "Si -7.700 4.445 18.114", "Si -7.700 4.445 20.472", "Si -5.775 5.556 21.259", "Si -5.775 5.555 23.617", "Si -3.850 -0.002 24.402", "Si -3.850 -0.002 26.760", "Si -1.926 1.112 27.546", "Si -1.926 1.113 29.903", "Si -0.002 2.220 30.695", "Si -1.925 1.111 18.115", "Si -1.926 1.111 20.473", "Si -0.001 2.222 21.260", "Si -0.001 2.222 23.618", "Si -9.625 3.333 24.405", "Si -9.625 3.333 26.763", "Si -7.701 4.445 27.550", "Si -7.701 4.446 29.910", "Si -5.776 5.555 30.702", "Si -3.850 4.445 18.114", "Si -3.850 4.445 20.472", "Si -1.925 5.556 21.258", "Si -1.926 5.555 23.615", "Si -0.002 -0.002 24.402", "Si -0.003 -0.002 26.760", "Si -9.628 1.108 27.545", "Si -9.629 1.107 29.902", "Si -7.701 2.216 30.674", "Si -9.624 1.111 18.115", "Si -9.625 1.111 20.473", "Si -7.700 2.222 21.259", "Si -7.700 2.222 23.617", "Si -5.776 3.333 24.405", "Si -5.776 3.333 26.763", "Si -3.852 4.444 27.551", "Si -3.852 4.444 29.910", "Si -1.926 5.560 30.686", "Si 0.000 4.445 18.114", "Si -0.001 4.445 20.472", "Si -9.625 5.556 21.259", "Si -9.625 5.556 23.617", "Si -7.700 -0.001 24.403", "Si -7.700 -0.001 26.761", "Si -5.774 1.108 27.546", "Si -5.772 1.107 29.903", "Si -3.851 2.220 30.695", "Si -9.626 5.554 33.064", "Si -7.700 0.000 33.841", "Si -7.700 -0.001 36.188", "Si -5.770 1.102 37.112", "Si -0.003 2.221 33.056", "Si -9.613 3.320 33.815", "Si -9.593 3.304 36.154", "Si -7.700 4.435 37.081", "Si -5.775 5.554 33.065", "Si -3.845 6.666 33.843", "Si -3.846 6.675 36.192", "Si -1.926 1.197 37.057", "Si -7.700 2.209 33.026", "Si -5.788 3.320 33.816", "Si -5.808 3.303 36.155", "Si -3.917 4.415 37.034", "Si -1.926 5.565 33.042", "Si -0.007 6.666 33.842", "Si -0.006 6.677 36.191", "Si -9.630 1.103 37.112", "Si -3.850 2.221 33.056", "Si -1.926 3.350 33.819", "Si -1.926 3.382 36.160", "Si 0.065 4.416 37.032", "Er -11.572 -0.024 39.191", "Er -3.828 -0.027 39.192", "Er -1.926 3.343 39.203", "Si -9.249 1.313 41.208", "Si -6.149 1.309 41.209", "Si -1.925 0.913 41.274", "Si -3.914 2.188 41.105", "Si 0.062 2.190 41.105", "Er -11.428 0.063 43.203", "Er -3.972 0.060 43.203", "Er -1.927 3.220 43.194", "Er -5.731 3.371 39.182", "Er -9.671 3.373 39.181", "Er -7.700 6.606 39.163", "Si -3.706 4.538 41.258", "Si -0.147 4.541 41.258", "Si -7.702 4.100 41.199", "Si -9.580 5.588 41.116", "Si -5.822 5.585 41.117", "Er -5.682 3.395 43.211", "Er -9.721 3.397 43.211", "Er -7.700 6.530 43.226", "Si -9.353 1.264 45.237", "Si -6.046 1.261 45.237", "Si -1.925 0.786 45.229", "Si -3.848 2.216 45.206", "Si -0.004 2.218 45.207", "Er -11.445 0.061 47.248", "Er -3.956 0.059 47.248", "Er -1.926 3.212 47.239", "Si -9.345 1.274 49.280", "Si -6.056 1.273 49.281", "Si -1.926 0.778 49.283", "Si -3.851 2.217 49.296", "Si -0.001 2.218 49.296", "Er -11.448 0.056 51.309", "Er -3.954 0.056 51.309", "Er -1.926 3.212 51.309", "Si -9.344 1.270 53.332", "Si -6.057 1.270 53.332", "Si -1.926 0.783 53.332", "Si -3.851 2.219 53.332", "Si -0.001 2.219 53.332", "Si -3.582 4.604 45.230", "Si -0.271 4.607 45.230", "Si -7.701 4.143 45.257", "Si -9.629 5.555 45.227", "Si -5.772 5.553 45.226", "Er -5.664 3.390 47.248", "Er -9.738 3.392 47.248", "Er -7.700 6.546 47.245", "Si -3.567 4.608 49.281", "Si -0.286 4.609 49.281", "Si -7.701 4.115 49.286", "Si -9.628 5.551 49.297", "Si -5.773 5.550 49.296", "Er -5.673 3.390 51.309", "Er -9.728 3.390 51.309", "Er -7.701 6.546 51.309", "Si -3.570 4.604 53.332", "Si -0.283 4.604 53.332", "Si -7.701 4.117 53.332", "Si -9.626 5.553 53.332", "Si -5.776 5.553 53.332", "F -1.925 -1.123 38.834"]}, "run_times": ["r²SCAN relaxation in our DFT code, 27 runs (190 to 191 atoms): 195 to 1,093 s each on 16 vCPUs (AMD EPYC).", "search of the dopant's sites with the learned potential PET-MAD (190 atoms): 649 s on 16 vCPUs (AMD EPYC).", "r²SCAN single point in our DFT code, 15 runs (2 to 191 atoms): 3 to 919 s each on 16 vCPUs (AMD EPYC, Intel Xeon).", "run in our DFT code that needed a larger machine (191 atoms): 487 s on 32 vCPUs (AMD EPYC).", "r²SCAN single point in our DFT code (191 atoms): 629 s on 60 vCPUs (Intel Xeon).", "HSE06 single point in our DFT code, 4 runs (190 to 191 atoms): 1,175 to 2,774 s each on 60 vCPUs (AMD EPYC, Intel Xeon).", "r²SCAN relaxation in our DFT code, 4 runs (380 to 381 atoms): 366 to 618 s each on 32 vCPUs (AMD EPYC).", "r²SCAN single point in our DFT code, 4 runs (380 to 381 atoms): 301 to 556 s each on 32 vCPUs (AMD EPYC).", "r²SCAN band edges of a bulk crystal in our DFT code, 2 runs (2 atoms): 5 s each on 16 vCPUs (AMD EPYC).", "HSE06 band edges of a bulk crystal in our DFT code (2 atoms): 7 s on 16 vCPUs (AMD EPYC)."]}